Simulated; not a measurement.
{"material": "amorphous Si₆₀N₂₁H₁₉ at 2.172 g/cm³", "family": "covalent amorphous films", "design": {"base": "Si", "second": "H", "second_percent": 19, "third": "N", "third_percent": 21, "fourth": null, "fourth_percent": 0, "packing": 89}, "nominal_atomic_percent": {"H": 19.0, "N": 21.0, "Si": 60.0}, "method": "Learned potentials (NEPs) cooled 6 melts of about 115 atoms (starting temperature 2800 to 3400 K) at 6 to 28 K/ps, at the design's density. Of several coolings of each, the amorphous one of lowest energy was annealed by the learned potential PET-MAD. The amorphous ones were 6 from NEP89. r²SCAN+rVV10 then relaxed each glass's atoms at 0 K. Springs hindered gas molecules from forming while it was hot, and where there is Si they also hinder any O from bonding to C or H. The density is an input. So fast a quench leaves far more dangling bonds than a real film has, and the composition may really crystallise or unmix. VASP then calculated the cells in r²SCAN+rVV10 at one k-point, without spin. A cell counts as relaxed if no force is over 0.15 eV/Å. A learned potential proposes how the ions follow a strain or a field, and directions in which it slides are pinned. That can leave one cell's modulus a fifth too high. The moduli are Voigt's averages, an upper bound. Neighbours are counted within 0.4 Å of the sum of their covalent radii but not across four-membered rings, and their means are over the atoms other than hydrogen. The mean bond length averages each kind of bond's median, and leaves out bonds to hydrogen. The formation energy is from the elements' crystals and molecules, whose runs had their own cutoff and k-meshes, with no correction. The electrons' responses are plain r²SCAN's. The spectrum is of independent electrons on a finer mesh, with the empty bands raised by HSE06's shift. The index is at 633 nm, from ε∞ in a finite field, with that spectrum's dispersion. A defect's absorption can pull a cell's index below √ε∞.", "check_against_measurements": {"summary": "Against measurements on deposited films, at their measured densities, this method's mean error, and its root-mean-square error in a change, were: Young's modulus 15% high and 31% (9 cases, and 4 with no value); index 31% high and 76% (10 cases, and 7 with no value); dielectric constant κ 4% low and 23% (13 cases, and 1 with no value). Over amorphous materials of all sorts, they were 1% high and 2% for 50 bond lengths, and 1% high and 13% for 53 coordination numbers. The index did no better than predicting no change. No formation energy or thermal conductivity was compared.", "properties": {"Young's modulus": {"bar": "missed, with an error in a change of 31%, against a bar of 22% and 143% for predicting no change", "least_change_taken_as_resolved": "37%"}, "dielectric constant κ": {"bar": "missed, with an error in a change of 23%, against a bar of 15% and 40% for predicting no change", "least_change_taken_as_resolved": "27%"}, "mean bond length": {"bar": "missed, with an error in a change of 2.7% among films, against a bar of 2% and 22% for predicting no change", "least_change_taken_as_resolved": "4%"}, "mean coordination number": {"bar": "missed, with an error in a change of 13% (15% among films), against a bar of 10% and 69% for predicting no change", "least_change_taken_as_resolved": "17%"}}, "failed": {"refractive index": "an error in a change of 76%, against a bar of 3.5% and 18% for predicting no change"}}, "density_g_per_cm3": {"mean": 2.172, "standard_error": 0.0, "cells": 6}, "youngs_modulus_gpa": {"mean": 100.015, "standard_error": 1.851, "cells": 6}, "refractive_index": {"mean": 3.239, "standard_error": 0.022, "cells": 2}, "static_dielectric_constant": {"mean": 11.484, "standard_error": 0.39, "cells": 2}, "mean_coordination": {"mean": 3.708, "standard_error": 0.022, "cells": 6}, "mean_bond_length_angstrom": {"mean": 2.103, "standard_error": 0.003, "cells": 6}, "formation_energy_ev_per_atom": {"mean": -0.224, "standard_error": 0.008, "cells": 6}, "pressure_gpa": {"mean": -0.967, "standard_error": 0.437, "cells": 6}, "reuss_lower_bound_on_youngs_modulus_gpa": 97.258, "neighbours": {"H": {"N": {"number": 0.137, "median_distance_angstrom": 1.02}, "Si": {"number": 0.863, "median_distance_angstrom": 1.489}}, "N": {"H": {"number": 0.124, "median_distance_angstrom": 1.02}, "Si": {"number": 2.89, "median_distance_angstrom": 1.749}}, "Si": {"H": {"number": 0.273, "median_distance_angstrom": 1.489}, "N": {"number": 1.012, "median_distance_angstrom": 1.749}, "Si": {"number": 2.667, "median_distance_angstrom": 2.371}}}, "notes_on_the_results": {"remarks": ["Cell 2 gave no response to a field. Its ε∞ was very uneven or far too large, as a level in the gap can make it, and is left out.", "Cell 4 gave no response to a field. Its ε∞ was very uneven or far too large, as a level in the gap can make it, and is left out.", "HSE06's highest filled and lowest empty levels at Γ, which may be a defect's, lie 1.18, 1.36, 0.77, 0.91 eV apart in the cells. It puts the six levels on each side of the gap 0.44 eV further apart, on average, than r²SCAN does.", "The cells' own indices are 3.262, 3.218.", "These cells' mean spectrum absorbs at the index's wavelength (α is about 70,000 cm⁻¹), so that figure is the real part."]}, "run_times": ["melt and quenches on learned NEPs in LAMMPS, and an anneal on PET-MAD-S 1.6, 6 runs (115 atoms): 4,124 to 5,783 s each on 4 vCPUs (AMD EPYC).", "r²SCAN+rVV10 relaxation in VASP, 6 runs (115 atoms): 536 to 1,164 s each on 16 vCPUs (AMD EPYC, Intel Xeon).", "r²SCAN response to a field in VASP, 4 runs (115 atoms): 1,492 to 3,026 s each on 16 vCPUs (AMD EPYC, Intel Xeon).", "r²SCAN+rVV10 force constants in VASP, 4 runs (115 atoms): 980 to 1,071 s each on 16 vCPUs (AMD EPYC).", "r²SCAN+rVV10 elastic constants in VASP, 6 runs (115 atoms): 889 to 2,043 s each on 16 vCPUs (AMD EPYC, Intel Xeon).", "HSE06 levels in VASP, 4 runs (115 atoms): 104 to 153 s each on 16 vCPUs (AMD EPYC, Intel Xeon).", "r²SCAN optical spectrum in VASP, 4 runs (115 atoms): 429 to 644 s each on 16 vCPUs (AMD EPYC, Intel Xeon).", "r²SCAN response to a field in VASP (again, by damped steps, as the Born charges had missed their sum rule) (115 atoms): 5,014 s on 16 vCPUs (AMD EPYC)."]}